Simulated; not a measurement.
{"formula": "LiYSiO4", "space_group": "P2_1/c", "property": "electric field gradients and quadrupole couplings", "method": {"name": "r²SCAN", "program": "dft", "known_error": "In our tests on 74 crystals, 83 quadrupole couplings of various elements lay typically 10% from the measured ones, and within 25% four times in five, though small ones can be far off."}, "notes": ["The gradients are for atoms at rest. Vzz is the tensor's principal value of largest size. A coupling is the size of eQVzz/h, for the isotope's tabulated quadrupole moment Q (Stone, IAEA, INDC(NDS)-0833, 2021). A site's number counts its element's sites in the structure's order.", "The remaining notes are on the crystal's structure and ground state.", "The gap in r²SCAN is typically 20 to 30% too narrow, by our tests."], "caution": "Some of these results are doubtful; see the notes after them.", "structure": {"cell": {"a": 5.405, "b": 6.181, "c": 10.835, "beta": 113.59}, "sites": [["Li", "4e", 0.0799, 0.1337, 0.4305], ["Y", "4e", 0.4465, 0.6177, 0.6523], ["Si", "4e", 0.0947, 0.6512, 0.3588], ["O", "4e", 0.1843, 0.6633, 0.9747], ["O", "4e", 0.2252, 0.0713, 0.9447], ["O", "4e", 0.2312, 0.1402, 0.2236], ["O", "4e", 0.2393, 0.6613, 0.2518]], "relaxed_in": "r²SCAN", "starting_structure": "a calculated one from the Materials Project"}, "values": {"sites": {"Li": {"Vzz_1e21_V_per_m2": -0.21, "asymmetry": 0.15, "Vzz_axis": "at 14° to its shortest bond (to O)", "isotope": "7Li", "quadrupole_coupling_size_MHz": 0.2, "highest_NQR_line_MHz": 0.1}, "Y": {"Vzz_1e21_V_per_m2": 3.64, "asymmetry": 0.99}, "Si": {"Vzz_1e21_V_per_m2": 1.94, "asymmetry": 0.47}, "O1": {"Vzz_1e21_V_per_m2": 3.93, "asymmetry": 0.14, "isotope": "17O", "quadrupole_coupling_size_MHz": 2.43, "highest_NQR_line_MHz": 0.726}, "O2": {"Vzz_1e21_V_per_m2": 3.86, "asymmetry": 0.12, "isotope": "17O", "quadrupole_coupling_size_MHz": 2.39, "highest_NQR_line_MHz": 0.716}, "O3": {"Vzz_1e21_V_per_m2": 4.66, "asymmetry": 0.48, "isotope": "17O", "quadrupole_coupling_size_MHz": 2.88, "highest_NQR_line_MHz": 0.83}, "O4": {"Vzz_1e21_V_per_m2": 4.34, "asymmetry": 0.09, "isotope": "17O", "quadrupole_coupling_size_MHz": 2.69, "highest_NQR_line_MHz": 0.805}}}, "ground_state": {"method": "r²SCAN", "program": "dft", "energy_above_hull_meV_per_atom": 0, "magnetic_order": "none"}, "notes_on_the_results": {"notes": ["Among the atoms of Li, Vzz lies along 2 different directions.", "Where the asymmetry is near 1, Vzz's sign and axis say little."]}, "run_times": {"this_property": ["r²SCAN single point with electric field gradients (28 atoms, 120 k-points): 9 s on 16 vCPUs (AMD EPYC)."]}}